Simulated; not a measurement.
{"formula": "Nb3Au2", "space_group": "I4/mmm", "property": "surface energy and work function", "of": {"face": "(1 0 1)", "termination": "half a plane of Nb, with Au at 0.66 Å, Nb at 1.33 Å and Nb at 1.99 Å beneath it as cut"}, "method": {"name": "r²SCAN on a slab", "program": "dft", "known_error": "In our r²SCAN tests, work functions were 0.2 eV too low on average and up to 0.7 (37 faces of 16 crystals), and five elements' mean surface energies within 21% of measurement; compounds' are untested."}, "notes": ["The surface stress is rough: in our test on one face of a metal, it went from 0.8 to 1.9 N/m with the mesh and the thickness.", "The cut leaves half of one plane on each side, and a face that ends in a whole plane can have very different values.", "The cut breaks 26.3 Nb–Nb (2.85 to 3.40 Å), 18.8 Nb–Au (2.84 to 3.05 Å) and 7.5 Au–Au (2.86 Å) bonds per nm², for the two new faces together.", "The slab is bare and stoichiometric. A learned potential (PET-OMat) chose its cut and starting positions, from which r²SCAN relaxed it. A reconstruction may have been missed, and no other thickness was tried.", "The values leave out spin–orbit coupling."], "values": {"surface_energy_J_per_m2": 2.2, "work_function_eV": 4.03, "tensile_surface_stress_averaged_over_directions_N_per_m": 2.0, "outer_atoms_move_out_from_slab_middle_A": {"Nb": -0.26}}, "structure": {"cell": {"a": 3.403, "c": 15.275}, "sites": [["Nb", "2a", 0, 0, 0], ["Nb", "4e", 0, 0, 0.3999], ["Au", "4e", 0, 0, 0.1995]], "relaxed_in": "r²SCAN", "starting_structure": "a measured one from the Crystallography Open Database", "slab": {"atoms": 50, "thickness_A": 16.6, "surface_cell": {"a": 3.4, "b": 15.65, "gamma": 90.0}}}, "ground_state": {"method": "r²SCAN", "program": "dft", "energy_above_hull_meV_per_atom": 0, "magnetic_order": "none"}, "notes_on_the_results": {"notes": ["Another cut of this face gives 2.15 J/m², as the mean of its two sides.", "Another cut of this face gives 2.18 J/m², as the mean of its two sides."]}, "run_times": {"this_property": ["The learned potential PET-OMat, first guess at the structure, which DFT may not use (5 atoms): 10 s on 4 vCPUs (AMD EPYC).", "The learned potential PET-OMat, screening and relaxations of candidate slabs, 3 runs (at most 112 atoms): from 32 s (1 face) to 90 s (14 faces) on 16 vCPUs (AMD EPYC), summing to 2.8 min.", "r²SCAN relaxation in a fixed cell, 6 runs (cell with vacuum): from 16 s (10 atoms, 121 k-points, 3 steps) to 11 min (30 atoms, 44 k-points, 5 steps) on 16 vCPUs, summing to 43 min.", "r²SCAN single point, 4 runs: from 35 s (10 atoms, 256 k-points, cell with vacuum) to 1.8 min (5 atoms, 2,208 k-points) on 4 vCPUs (Intel Xeon), summing to 5.1 min.", "r²SCAN single point, 7 runs: from 25 s (10 atoms, 1,280 k-points) to 8.3 min (60 atoms, 48 k-points, cell with vacuum) on 16 vCPUs, summing to 24 min.", "Together these used 19 vCPU-hours.", "These runs were for 6 cuts of its faces together."]}}